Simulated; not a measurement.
{"formula": "Cu2SiSe2S", "space_group": "Cmc2_1", "property": "electronic permittivity and Born charges", "method": {"name": "HSE06 perturbation theory, with the ions held, on the structure from r²SCAN", "program": "dft", "known_error": "In our tests of HSE06 on 19 crystals without moments, the electronic permittivity was typically 2% from the measured one, and at worst 35% too low."}, "notes": ["Those differ slightly, which adds to the error of any difference between the runs, and can by itself fail a check.", "The structure's stability wasn't tested in HSE06.", "The remaining notes are on the crystal's structure and ground state.", "r²SCAN puts Cu's and Ag's filled d levels too high, so such a compound's gap is typically 0.6 to 1.1 eV too narrow, and can close."], "caution": "Some of these results are doubtful; see the notes after them.", "structure": {"cell": {"a": 11.426, "b": 6.575, "c": 6.225}, "sites": [["Cu", "8b", 0.1508, 0.1731, 0], ["Si", "4a", 0, 0.3394, 0.4855], ["Se", "8b", 0.1636, 0.1768, 0.3826], ["S", "4a", 0, 0.3485, 0.8521]], "relaxed_in": "r²SCAN", "starting_structure": "a calculated one, made by putting other elements into a structure from the Materials Project or the Crystallography Open Database and relaxing it with the learned potential PET-OMat"}, "values": {"electronic_permittivity": null, "refractive_index": null, "principal_refractive_indices": null, "birefringence": null, "reflectance_below_the_gap": null, "electronic_polarisability_Å3_per_formula_unit": null, "electronic_permittivity_tensor": null, "born_charges_e": null}, "ground_state": {"method": "r²SCAN", "program": "dft", "energy_above_hull_meV_per_atom": 32, "magnetic_order": "none"}, "notes_on_the_results": {"notes": ["The numbers that follow are only as calculated, and are too unsure to count as results. The response to a field didn't converge with the k-points of our usual mesh, and a run on a finer one gave no result.", "Electronic permittivity ε∞, with the ions held: 7.32 along a, 6.95 along b and 7.50 along c, with a mean of 7.26. Well below the gap and above the vibrations, the mean gives a refractive index of 2.694, and the birefringence is 0.101.", "Born charges in e, as means over directions: Cu +0.78 (principal values +0.45, +0.89 and +1.00), Si +2.94, Se −1.38 (principal values −2.01, −1.09 and −1.06), S −1.73 (principal values −3.28, −1.06 and −0.85).", "Where the gap without exact exchange is narrow or closed, as it is here, HSE06's electronic permittivity can be far off.", "The remaining notes are on the crystal's structure and ground state.", "Another structure of this formula, one from our own calculations in space group Cc, lies 22 meV per atom below the crystal."]}, "run_times": {"this_property": ["HSE06 single point (12 atoms, 36 k-points): 28 s on 16 vCPUs (AMD EPYC).", "HSE06 DFPT permittivity and Born charges with their ground state (12 atoms, 36 k-points): 16 min on 16 vCPUs (AMD EPYC).", "r²SCAN DFPT permittivity and Born charges with their ground state (12 atoms, 36 k-points): 1.7 min on 16 vCPUs (AMD EPYC).", "r²SCAN DFPT permittivity and Born charges with their ground state (12 atoms, 96 k-points, 392-point k-mesh for the density and further k-points of its own for the field's response): 2.0 min on 16 vCPUs (AMD EPYC).", "HSE06 DFPT permittivity and Born charges with their ground state, unfinished (12 atoms, 162 k-points): 10 h on 32 vCPUs (AMD EPYC).", "Together these used 325 vCPU-hours."]}}